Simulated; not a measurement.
{"formula": "NH4CsI2", "space_group": "I4_1/amd", "property": "band gap", "method": {"name": "HSE06, without phonons or spin–orbit coupling, but for the values that name the coupling", "program": "dft"}, "notes": ["The change that spin–orbit coupling makes to the gap is from HSE06 made self-consistent with it."], "structure": {"origin_choice": 2, "cell": {"a": 7.444, "c": 14.919}, "sites": [["Cs", "4a", 0, 0.75, 0.125], ["N", "4b", 0, 0.25, 0.375], ["H", "16h", 0, 0.1372, 0.4144], ["I", "8e", 0, 0.25, 0.1364]], "relaxed_in": "r²SCAN+rVV10", "starting_structure": "a calculated one from the Alexandria database"}, "values": {"band_gap_eV": 4.74, "gap_type": "direct", "valence_top_at": "Γ", "conduction_bottom_at": "Γ", "least_direct_gap_eV": 4.74, "band_gap_with_spin_orbit_eV": 4.4, "least_direct_gap_with_spin_orbit_eV": 4.4}, "ground_state": {"method": "r²SCAN+rVV10", "program": "dft", "energy_above_hull_meV_per_atom": 36, "band_gap_eV": 4.17, "band_gap_with_spin_orbit_eV": 3.86, "magnetic_order": "none"}, "notes_on_the_results": {"on_the_method": {"known_error": "In our tests on ten ionic halides to which it gave 4 to 6 eV, HSE06 was 1.1 to 2.6 eV narrower than the measured band gap."}}, "run_times": {"this_property": ["HSE06 single point with band energies (16 atoms, 16 k-points, bands at 2 k-points): 12 s on 16 vCPUs (Intel Xeon).", "HSE06 single point (16 atoms, 16 k-points): 16 s on 16 vCPUs (Intel Xeon).", "HSE06+SOC single point (16 atoms, 16 k-points): 77 s on 16 vCPUs (Intel Xeon).", "Together these used 28 vCPU-minutes."]}}